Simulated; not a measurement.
{"formula": "NaLiThF6", "space_group": "P4_2nm", "property": "effective masses", "method": {"name": "r²SCAN without spin–orbit coupling or phonons, as the bare bands' conductivity masses, averaged over each edge's carriers at 300 K", "program": "The DFT code and BoltzTraP2 26.3.1"}, "notes": ["A carrier's mass is the harmonic mean over directions.", "The distance to the next band is the least at one k-point, among the states within 0.1 eV of the edge.", "Values are capped at 50 mₑ. A heavier mass is only rough, and the interpolation's noise can make it far too light.", "In reality an actinide's 5f bands are much changed by spin–orbit coupling and by correlation, which are left out, so the figures for any edge that is made of them are only a rough guide.", "The remaining notes are on the crystal's structure and ground state.", "The gap of a halide in r²SCAN is typically 25 to 35% too narrow, by our tests.", "With spin–orbit coupling a gap in r²SCAN is usually too narrow, so it needn't be nearer the real one than the gap without."], "caution": "Some of these results are doubtful; see the notes after them.", "values": {"electron_mass_mₑ": 17, "electron_masses_by_direction_mₑ": {"in the ab plane": 11, "along c": "over 50"}, "electron_density_of_states_mass_mₑ": 19, "effective_density_of_conduction_states_at_300_K_per_cm3": 2.1e+21, "conduction_bottom_at": "A", "distance_to_the_next_conduction_band_eV": 0.0, "hole_mass_mₑ": 12, "hole_masses_by_direction_mₑ": {"in the ab plane": 14, "along c": 8.7}, "hole_density_of_states_mass_mₑ": 21, "effective_density_of_valence_states_at_300_K_per_cm3": 2.4e+21, "valence_top_at": "Γ", "distance_to_the_next_valence_band_eV": 0.0}, "structure": {"cell": {"a": 5.092, "c": 10.114}, "sites": [["Na", "2a", 0, 0, 0], ["Li", "2a", 0, 0, 0.3258], ["Th", "2a", 0, 0, 0.6645], ["F", "4c", 0.1902, 0.1902, 0.4896], ["F", "4c", 0.1888, 0.1888, 0.1762], ["F", "4c", 0.2121, 0.2121, 0.826]], "relaxed_in": "r²SCAN", "starting_structure": "a calculated one from the Alexandria database"}, "ground_state": {"method": "r²SCAN", "program": "dft", "energy_above_hull_meV_per_atom": 109, "magnetic_order": "none"}, "notes_on_the_results": {"notes": ["Electrons, whose edge lies at A: 11.4 mₑ in the ab plane and over 6200 along c, with a harmonic mean of 17.1. Their density-of-states mass, with all bands and valleys, is 19.2 mₑ. Two bands meet at the edge, to within 5 meV.", "HSE06 puts the conduction bottom at Γ, so the electrons' masses may differ from these."], "on_the_method": {"known_error": "We have no test on bands as narrow as its electrons' and holes', whose masses depend strongly on the functional, and whose real carriers often hop as small polarons."}}, "run_times": {"this_property": ["r²SCAN single point with band energies, 2 runs (18 atoms, 75 k-points): 9 s (bands at 1 k-point) and 16 s (bands at 30 k-points) on 4 vCPUs (Intel Xeon).", "r²SCAN single point with band energies, 4 runs (18 atoms, 75 k-points): from 26 s (bands at 170 k-points) to 91 s (bands at 320 k-points) on 16 vCPUs, summing to 3.1 min.", "BoltzTraP2, band interpolation and Boltzmann transport (18 atoms, 14 bands, 330 irreducible k-points): 6 s on 4 vCPUs (AMD EPYC).", "Together these used 52 vCPU-minutes."]}}